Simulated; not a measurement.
{"formula": "Mg2VN3", "space_group": "C2/c", "property": "effective masses", "method": {"name": "r²SCAN without spin–orbit coupling or phonons, as the bare bands' conductivity masses, averaged over each edge's carriers at 300 K", "program": "The DFT code and BoltzTraP2 26.3.1"}, "notes": ["A carrier's mass is the harmonic mean over directions.", "The distance to the next band is the least at one k-point, among the states within 0.1 eV of the edge.", "Coordinates of k are in the reciprocal axes of the conventional cell."], "caution": "Some of these results are doubtful; see the notes after them.", "values": {"electron_mass_mₑ": 1.2, "electron_masses_by_direction_mₑ": {"at 10° from [10−1]": 0.65, "at 22° from [101]": 1.4, "along b": 3.1}, "electron_density_of_states_mass_mₑ": 2.2, "effective_density_of_conduction_states_at_300_K_per_cm3": 8e+19, "conduction_bottom_at": "near k = (0.58, 0, −0.25)", "distance_to_the_next_conduction_band_eV": 0.77, "hole_mass_mₑ": 0.54, "hole_masses_by_direction_mₑ": {"at 6° from c": 0.34, "at 6° from the normal to the bc plane": 0.58, "along b": 1.1}, "hole_density_of_states_mass_mₑ": 0.59, "effective_density_of_valence_states_at_300_K_per_cm3": 1.1e+19, "valence_top_at": "Γ", "distance_to_the_next_valence_band_eV": 0.74}, "structure": {"cell": {"a": 9.304, "b": 5.967, "c": 5.461, "beta": 118.22}, "sites": [["Mg", "8f", 0.1669, 0.0834, 0.0819], ["V", "4e", 0, 0.4157, 0.25], ["N", "4e", 0, 0.117, 0.25], ["N", "8f", 0.1505, 0.4347, 0.0602]], "relaxed_in": "r²SCAN", "starting_structure": "a guess, made by putting other elements into another crystal's structure, and relaxing or resizing it with learned potentials"}, "ground_state": {"method": "r²SCAN", "program": "dft", "energy_above_hull_meV_per_atom": 21, "magnetic_order": "none"}, "notes_on_the_results": {"notes": ["The gap of these bands, 0.72 eV, is well under HSE06's with spin–orbit coupling, 1.39, so their edges may be other states than the real ones, or have other shapes.", "The remaining notes are on the crystal's structure and ground state.", "The crystal lies 21 meV per atom above another structure of this formula, one from the Materials Project in space group Cmc2_1.", "At its size, the gap in r²SCAN is typically 20 to 40% too narrow, by our tests, and can be under half the real one."], "on_the_method": {"known_error": "These bands' gap is far from HSE06's, which our tests don't cover, and a light band's mass can then be off by a factor of two or more."}}, "run_times": {"this_property": ["r²SCAN single point with band energies, 5 runs (12 atoms, 180 k-points): from 6 s (bands at 116 k-points) to 14 s (bands at 291 k-points) on 16 vCPUs (AMD EPYC), summing to 45 s.", "BoltzTraP2, band interpolation and Boltzmann transport (12 atoms, 2 bands, 618 irreducible k-points): 6 s on 4 vCPUs (AMD EPYC).", "Together these used 12 vCPU-minutes."]}}